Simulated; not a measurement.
{"formula": "CsAuCl4", "space_group": "C2/c", "property": "Bader charges", "method": {"name": "r²SCAN+rVV10, with Bader's analysis of the density", "program": "our DFT code", "known_error": "In our tests on over 100 crystals, our DFT code's and VASP's mean charges of an element differed by 0.01 e in the median, and by about 0.3 e at most, in perchlorates, where our DFT code's match a calculation with all the electrons."}, "notes": ["A Bader charge is not an oxidation state: in a salt it's usually smaller, and in an alloy it also counts how the atoms share the space.", "Our own script averages the atoms' charges, and gives any maximum of the density on a bond between two like atoms of a non-metal or metalloid to those atoms.", "The values leave out spin–orbit coupling.", "The remaining notes are on the crystal's structure and ground state.", "In our tests on compounds of Rh, Ir, Pd, Pt or Au with oxygen or a halogen, the gap in r²SCAN+rVV10 was typically 30 to 50% narrower than HSE06's, which may itself be too wide."], "caution": "The crystal's structure or ground state is in some doubt; see the notes after the results.", "values": {"mean_charges_e": {"Cs": 0.88, "Au": 0.84, "Cl": -0.43}, "mean_basin_volumes_Å3": {"Cs": 36.7, "Au": 20.6, "Cl": 30.7}}, "structure": {"cell": {"a": 13.476, "b": 6.176, "c": 9.123, "beta": 107.97}, "sites": [["Cs", "4e", 0, 0.158, 0.25], ["Au", "4c", 0.25, 0.25, 0], ["Cl", "8f", 0.0782, 0.3471, 0.9414], ["Cl", "8f", 0.2172, 0.0507, 0.6283]], "relaxed_in": "r²SCAN+rVV10", "starting_structure": "a calculated one from the Materials Project"}, "ground_state": {"method": "r²SCAN+rVV10", "program": "our DFT code", "energy_above_hull_meV_per_atom": 0, "magnetic_order": "none"}, "notes_on_the_results": {"notes": ["The remaining notes are on the crystal's structure and ground state.", "Learned potentials relaxed some other structures of this formula and put them higher, and DFT didn't calculate them, so one may still be lower."]}, "run_times": {"this_property": ["Our DFT code, r²SCAN+rVV10 single point with Bader charges (12 atoms, 120 k-points): 11 s on 16 vCPUs (AMD EPYC)."]}}